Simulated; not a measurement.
{"formula": "SrZnO2", "space_group": "Pnma", "property": "point defect", "of": {"defect": "N on O's site", "site": ["O", "4c", 0.2619, 0.25, 0.4585]}, "method": {"name": "r²SCAN supercell at one k-point, searched from several starting structures in PBEsol, corrected for its size, and set against HSE06's band edges, with the energies of the states that are stable or nearly so from a larger supercell of 192 atoms", "program": "VASP 6.6.1, with our DFT code for the band edges and the permittivity, and pydefect 0.10.1 for the correction", "known_error": "Twenty-four acceptors' levels were 0.26 eV from measured ones on average, and mostly too deep; formation energies were 0.5 eV off for Schottky and Frenkel pairs, nearly all in halides, and a like calculation of neutral oxygen vacancies was 0.8 eV off; those tests had no larger supercell, with which 21 acceptors' error fell from 0.22 to 0.16 eV."}, "notes": ["N₂ and O₂ are taken as no richer than at 1000 K and 1 bar, and all else is at 0 K.", "Each charge's spin was chosen at a k-point that splits degenerate levels, and in PBEsol unless another came close there, so a higher one may be the true one. Only the nearest neighbours are listed, so longer bonds may be left out. An element's sites are numbered in the order in which the structure lists them. HSE06 often makes so wide a gap too narrow, by a few tenths of an eV or, in the widest, by over 2 eV, so levels may lie further from one edge or both than is given, and one just inside the true gap may be missed. The edges' error also passes into the formation energies of charged states, and of those with a shallow or localised carrier.", "The remaining notes are on the crystal's structure and ground state.", "The gap in r²SCAN is typically 20 to 30% too narrow, by our tests."], "caution": "The crystal's structure or ground state is in some doubt; see the notes after the results.", "values": {"host_band_gap_eV": 3.85, "stable_charges": [1, 0, -1], "transition_levels": [{"charges": "+1/0", "above_valence_band_eV": 0.87, "below_conduction_band_eV": 2.98}, {"charges": "0/-1", "above_valence_band_eV": 2.12, "below_conduction_band_eV": 1.73}], "formation_energy_with_fermi_level_at_valence_band_top_eV": {"+1": 1.44, "0": 2.31, "-1": 4.42}, "formation_energy_with_fermi_level_in_mid_gap_eV": 2.31, "growth_for_these_energies": {"favours_the_defect": "most", "chemical_potentials_from_elements_at_0_K_eV": {"N": -1.03, "O": -3.31}, "in_equilibrium_with": ["N₂ gas at 1000 K and 1 bar", "solid SrO from the Materials Project", "solid Sr₄Zn₅₁ from the Materials Project"]}, "unpaired_electrons": {"+1": 2, "0": 1, "-1": 0}, "capture_of_a_carrier": {"charge_before": -1, "captures": "hole", "zero_phonon_line_eV": 2.12, "relaxation_energy_eV": 0.75, "mean_phonon_energy_meV": 46, "huang_rhys_factor": 16.4, "classical_barrier_to_nonradiative_capture_eV": 0.62, "emission_peak_if_radiative_eV": 1.36, "emission_width_at_300_K_eV": 0.52}}, "structure": {"cell": {"a": 5.818, "b": 3.337, "c": 11.331}, "sites": [["Sr", "4c", 0.1924, 0.25, 0.131], ["Zn", "4c", 0.2934, 0.25, 0.8688], ["O", "4c", 0.0489, 0.25, 0.7418], ["O", "4c", 0.2619, 0.25, 0.4585]], "relaxed_in": "r²SCAN", "starting_structure": "a measured one from the Crystallography Open Database"}, "ground_state": {"method": "r²SCAN", "program": "our DFT code", "energy_above_hull_meV_per_atom": 0, "magnetic_order": "none"}, "notes_on_the_results": {"notes": ["Charges from +1 to −1 were calculated, in a supercell of 96 atoms whose images lie 11.6 Å apart. There, at one mean-value k-point, away from Γ, VASP relaxed 36 defect structures with PBEsol, and then, with r²SCAN, the best at each charge that the defect held. A relaxation stops, often at its first step in the second functional, once it is predicted to gain under 4 meV more in the first or 8 meV in the second, and that gain is counted. One that runs out of steps may have up to 50 meV left. The size correction (after Kumagai and Oba) uses a static permittivity of 12.0 to 15.2 by axis. Each of two sites of O had its own search through the charges. The numbers here are for the site O2, on which the defect costs least in r²SCAN, to within 0.05 eV, at a charge of 0.", "Aligned by the mean electrostatic potential, HSE06's valence-band top lies 0.82 eV below r²SCAN's, and its conduction-band bottom 0.24 eV above r²SCAN's, whose gap is 2.78 eV with the supercell's settings. Unless it is said below, a deep level stays put while those edges move, so its depth changes by that edge's shift.", "With r²SCAN, VASP also relaxed the states that are stable or nearly so in a larger supercell, of 192 atoms whose images lie 15.1 Å apart, and corrected them likewise. That changed their energies by −0.02 eV at +1, 0.00 eV at 0 and +0.01 eV at −1. The results include those changes, while the structures, the relaxation that follows a capture and any other state's energy are the first cell's. Counting from the valence-band top, the first cell alone gave (+1/0) at 0.85 eV; (0/−1) at 2.11 eV.", "At a charge of −1, it has 2 Zn at 1.92 Å and 3 Sr at 2.51 to 2.75 Å, where O had 2 Zn at 1.98 Å and 3 Sr at 2.58 to 2.70 Å. At a charge of 0, with one unpaired electron and 81% of the atoms' spin on one N, it has 2 Zn at 1.97 Å and 3 Sr at 2.65 to 2.87 Å, where O had 2 Zn at 1.98 Å and 3 Sr at 2.58 to 2.70 Å. At a charge of +1, with two unpaired electrons and 64% of the atoms' spin on one N, it has 2 Zn at 1.97 Å and 2 Sr at 2.82 Å, where O had 2 Zn at 1.98 Å and 3 Sr at 2.58 to 2.70 Å (of which 1 Sr is now 2.96 Å away).", "At a charge of −1 the defect can capture a hole from the valence-band top, which frees 2.12 eV. The atoms then move, by 2.3 amu^½ Å in mass-weighted distance, and give 0.75 eV to phonons, so the emission peaks at 1.36 eV. Of that relaxation, 0.32 eV is the correction for the cell's size, mostly for the ions' polarisation beyond it. The motion and its forces are only those within the cell. By the forces that set off that motion, the phonons' mean energy is 46 meV, and so the Huang–Rhys factor is 16. That makes the band 0.44 eV wide at half its height in the cold, and 0.52 eV at 300 K. The two states' parabolas cross 0.62 eV up, which is the classical barrier to capture without light. Any error in HSE06's gap passes into these energies. Stiff modes rule the phonons' mean energy, so the Huang–Rhys factor is a lower bound. In our tests in GaN, this method's emission peaks were 0.15 to 0.9 eV too low.", "The levels on the other site are only for information, and are from r²SCAN's energies in the first supercell, counted from HSE06's valence-band top. On O1 it costs 0.35 eV more in mid-gap, and has (+1/0) at 0.95 eV; (0/−1) at 2.23 eV.", "The remaining notes are on the crystal's structure and ground state.", "Learned potentials relaxed some other structures of this formula and put them higher, and DFT didn't calculate them, so one may still be lower."]}, "run_times": {"this_property": ["Our DFT code, r²SCAN single point (16 atoms, 40 k-points): 11 s on 4 vCPUs (Intel Xeon 6975P-C).", "Our DFT code, HSE06 single point with band energies (16 atoms, 40 k-points, bands at 3 k-points): 47 s on 16 vCPUs (AMD EPYC 9R45).", "Our DFT code, r²SCAN single point with band energies (16 atoms, 135 k-points, bands at 4 k-points): 17 s on 4 vCPUs (Intel Xeon 6975P-C).", "Our DFT code, r²SCAN DFPT Γ-point phonons, permittivity and Born charges with their ground state (16 atoms, 64 k-points, further k-points of its own for the field's response): 5 s on one H100 GPU.", "pydefect, finite-size charge corrections, 37 runs: 2 to 4 s each on 4 vCPUs, summing to 84 s.", "Its runs, timed or not, include those on the perfect crystal, and any on an element, but not those behind its hull of competing phases."]}}